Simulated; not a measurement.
{"formula": "MgZrIr4Zn2", "space_group": "P4/mmm", "property": "Mössbauer parameters", "of": {"nucleus": "193Ir"}, "method": {"name": "r²SCAN", "program": "dft", "known_error": "These runs use's own PAW data, which differ from the ground state's."}, "notes": ["Spin–orbit coupling is left out, which can move the gradients at and beside Ir. In our tests it moved some heavy elements' by next to nothing, and Bi's in Bi₂Se₃ by over half."], "structure": {"cell": {"a": 4.377, "c": 6.197}, "sites": [["Mg", "1a", 0, 0, 0], ["Zr", "1d", 0.5, 0.5, 0.5], ["Ir", "4i", 0, 0.5, 0.2411], ["Zn", "1b", 0, 0, 0.5], ["Zn", "1c", 0.5, 0.5, 0]], "relaxed_in": "r²SCAN", "starting_structure": "a calculated one from the Open Quantum Materials Database"}, "values": {"sites": {"Ir": {"isomer_shift_mm_per_s": -0.38, "quadrupole_splitting_mm_per_s": -0.38, "Vzz_1e21_V_per_m2": -2.45, "asymmetry": 0.0, "Vzz_axis": "at right angles to c"}}}, "ground_state": {"method": "r²SCAN", "program": "dft", "energy_above_hull_meV_per_atom": 65, "magnetic_order": "none"}, "notes_on_the_results": {"notes": ["The parameters are for atoms at rest. Velocities are for the γ ray of 73 keV. The splitting has the sign of eQVzz, for the ground level's tabulated quadrupole moment Q of +751 mb (Stone, IAEA, INDC(NDS)-0833, 2021).", "At Ir, a coarser mesh of k-points changes the quadrupole splitting by 0.03 mm/s.", "By Löwdin's projections in the DFT code, Ir's d orbitals hold 8.34 electrons, and dxy + dx²−y² − (dxz + dyz)/2 − dz² is −0.09, with z along the axis of Vzz. These counts move charge from anions to cations, so they compare only between sites with like neighbours, and to about 0.03 electron. A positive imbalance makes Vzz more positive, but uneven p orbitals, which aren't counted, often outweigh it.", "The isomer shift is against Ir metal, from the density at the nucleus by a straight line that is fitted to the measured shifts of 7 sites. So few sites make the known error itself unsure, and five of them are complex ions, which we calculated in salts of our own choice."]}, "run_times": {"this_property": ["r²SCAN single point with electric field gradients (8 atoms, 3,380 k-points): 81 s on 4 vCPUs (Intel Xeon).", "r²SCAN single point with electric field gradients on a coarser k-mesh as a check (8 atoms, 1,694 k-points): 18 s on 4 vCPUs (Intel Xeon).", "r²SCAN single point (8 atoms, 720 k-points): 28 s on 4 vCPUs (Intel Xeon).", "Together these used 8.5 vCPU-minutes."]}}